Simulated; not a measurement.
{"formula": "Ba4TaAs4", "space_group": "P4_2/nmc", "property": "a calculation that gave no result", "of": {"calculation": "magnetocrystalline anisotropy", "settings": {"functional": "r2SCAN", "self-consistent": false}}, "method": {"name": "magnetocrystalline anisotropy, for the crystal as relaxed in r²SCAN+rVV10", "program": "dft"}, "notes": ["The remaining notes are on the crystal's structure and ground state.", "r²SCAN+rVV10 can give a metal moments that are too large, or that the real one lacks, and can choose the wrong order."], "structure": {"origin_choice": 2, "cell": {"a": 9.438, "c": 6.907}, "sites": [["Ba", "8g", 0.25, 0.0299, 0.572], ["Ta", "2a", 0.75, 0.25, 0.75], ["As", "8g", 0.25, 0.5308, 0.0507]], "relaxed_in": "r²SCAN+rVV10", "starting_structure": "a calculated one from the Alexandria database"}, "ground_state": {"method": "r²SCAN+rVV10", "program": "dft", "energy_above_hull_meV_per_atom": 56, "magnetic_order": "ferromagnetic"}, "notes_on_the_results": {"notes": ["The anisotropy is not settled, since the spins' response to spin–orbit coupling could not be solved.", "The remaining notes are on the crystal's structure and ground state.", "Another structure of this formula, one built by analogy with a form of Ba₄TiAs₄, in space group P-43n, lies 9 meV per atom below the crystal."]}, "run_times": {"this_calculation": ["r²SCAN single point with force-theorem magnetic anisotropy, stopped by an error (18 atoms, 64 k-points, spin-polarised): 4.7 min on 16 vCPUs (Intel Xeon)."]}}